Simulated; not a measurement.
{"formula": "Rb3K2NpS6", "space_group": "C2/m", "property": "spin–orbit splittings at the band edges", "method": {"name": "r²SCAN with spin–orbit coupling", "program": "dft", "known_error": "In our tests on 11 semiconductors with no atom heavier than tellurium, r²SCAN's split-off energies were typically 5% under the measured ones (in Carrier and Wei, arXiv:cond-mat/0403409), while its gaps are usually too narrow, and its spin splittings have had only one test against measurement (Sakano et al., arXiv:1205.3005)."}, "notes": ["The bands, and so the gap, were made self-consistent with spin–orbit coupling, with no atom moved.", "The crystal has an inversion, which with time reversal keeps every level twofold, so no band's spins are split.", "Coordinates of k are in the reciprocal axes of the conventional cell.", "The remaining notes are on the crystal's structure and ground state.", "With spin–orbit coupling a gap in r²SCAN+rVV10 is usually too narrow, so it needn't be nearer the real one than the gap without."], "caution": "The crystal's structure or ground state is in some doubt; see the notes after the results.", "values": {"r²SCAN_gap_without_the_coupling_eV": 0.6, "r²SCAN_gap_with_the_coupling_eV": 0.44, "valence_top_at": "zone-boundary point k = (0.5, 0.5, −0.5)", "conduction_bottom_at": "near k = (0.12, 0.04, 0.25)", "valence_spin_splitting_meV": 0, "valence_spin_splitting_coefficient_α_eV_Å": 0, "conduction_spin_splitting_meV": 0, "conduction_spin_splitting_coefficient_α_eV_Å": 0}, "structure": {"cell": {"a": 7.644, "b": 13.033, "c": 7.682, "beta": 109.12}, "sites": [["Rb", "2a", 0, 0, 0], ["Rb", "4g", 0, 0.3192, 0], ["K", "4h", 0, 0.164, 0.5], ["Np", "2d", 0, 0.5, 0.5], ["S", "4i", 0.3025, 0, 0.7039], ["S", "8j", 0.2022, 0.3632, 0.6982]], "relaxed_in": "r²SCAN+rVV10", "starting_structure": "a calculated one from the Alexandria database"}, "ground_state": {"method": "r²SCAN+rVV10", "program": "dft", "energy_above_hull_meV_per_atom": 123, "magnetic_order": "none"}, "notes_on_the_results": {"notes": ["Without the coupling, the valence edge at the zone-boundary point k = (0.5, 0.5, −0.5) has three levels within 290 meV. With it, the second pair of levels there lies 198 meV lower than the first, and the third 295 meV lower. The closest fit to one threefold level has a split-off energy of 42 meV. That doesn't count as a value, since unrelated levels can fit so small an energy by chance.", "Without the coupling, the conduction edge isn't a threefold level that lies clear of the other bands, so it gets no split-off energy.", "The remaining notes are on the crystal's structure and ground state.", "At its size, the gap in r²SCAN+rVV10 is typically 20 to 40% too narrow, by our tests, and can be under half the real one."]}, "run_times": {"this_property": ["r²SCAN single point, 2 runs (12 atoms): 18 s (3×3×3 k-mesh) and 40 s (96 k-points) on 4 vCPUs (Intel Xeon).", "r²SCAN single point with band energies (12 atoms, 4×4×4 k-mesh, bands at 95 k-points): 13 s on 16 vCPUs (Intel Xeon).", "r²SCAN single point with band energies (12 atoms, 4×4×4 k-mesh, bands at 24 k-points): 40 s on 4 vCPUs (Intel Xeon).", "r²SCAN+SOC single point with band energies (12 atoms, 36 k-points, with a search for the band edges over many further k-points): 3.3 min on 16 vCPUs (AMD EPYC).", "Together these used 62 vCPU-minutes."]}}